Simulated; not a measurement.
{"formula": "La2Bi4O9", "space_group": "C2", "property": "surface energy and band edges", "of": {"face": "(2 0 1)", "termination": "O, with Bi at 0.49 Å and O at 1.41 Å beneath it as cut"}, "method": {"name": "r²SCAN on a slab, with HSE06 for the band edges that are marked so", "program": "dft", "known_error": "In our tests on ten faces, ionisation energies were on average 0.4 eV off in HSE06 and 0.8 in r²SCAN, and up to 1.1 and 1.7 too low (MgO), and seven faces' affinities 0.3 and 0.4 eV off on average, and up to 0.9 and 1.2; the surface energy is untested."}, "notes": ["The cut isn't flat, but goes round some atoms.", "The cut breaks 8.1 Bi–O (2.32 to 2.70 Å) and 4.1 La–O (2.45 Å) bonds per nm², for the two new faces together.", "The slab is bare and stoichiometric. A learned potential (PET-OMat) chose its cut and starting positions, from which r²SCAN relaxed it, with its middle held. A reconstruction may have been missed.", "The remaining notes are on the crystal's structure and ground state.", "The gap in r²SCAN is typically 20 to 30% too narrow, by our tests."], "caution": "Some of these results are doubtful; see the notes after them.", "values": {"surface_energy_J_per_m2": 0.5, "ionisation_energy_eV": 5.13, "electron_affinity_eV": 3.15, "ionisation_energy_hse06_eV": 5.54, "electron_affinity_hse06_eV": 2.98, "gap_at_face_eV": 1.98, "tensile_surface_stress_averaged_over_directions_N_per_m": 1.5, "outer_atoms_move_out_from_slab_middle_A": {"O": -0.22}}, "structure": {"cell": {"a": 18.259, "b": 4.041, "c": 6.92, "beta": 97.52}, "sites": [["La", "4c", 0.2437, 0, 0.751], ["Bi", "4c", 0.0774, 0.5328, 0.8745], ["Bi", "4c", 0.0857, 0.997, 0.347], ["O", "2a", 0, 0.9271, 0], ["O", "4c", 0.1024, 0.9452, 0.6813], ["O", "4c", 0.1066, 0.5106, 0.2102], ["O", "4c", 0.1959, 0.4992, 0.9106], ["O", "4c", 0.2016, 0.0071, 0.3874]], "relaxed_in": "r²SCAN", "starting_structure": "a calculated one from the Alexandria database", "slab": {"atoms": 45, "thickness_A": 15.5, "surface_cell": {"a": 4.04, "b": 12.32, "gamma": 80.6}}}, "ground_state": {"method": "r²SCAN", "program": "dft", "energy_above_hull_meV_per_atom": 58, "magnetic_order": "none"}, "notes_on_the_results": {"notes": ["Relaxed in a learned potential, the crystal itself gains a little by distorting, which may have lowered this surface energy by up to 0.04 J/m².", "The values leave out spin–orbit coupling, which takes the crystal's gap from 1.98 to 1.91 eV, and can move both band edges."]}, "run_times": {"this_property": ["The learned potential PET-OMat, first guess at the structure, which DFT may not use (15 atoms): 10 s on 4 vCPUs (AMD EPYC).", "The learned potential PET-OMat, screening and relaxations of candidate slabs, 6 runs (at most 128 atoms): from 2.1 min (1 face) to 9.0 min (16 faces) on 16 vCPUs, summing to 24 min.", "r²SCAN single point, 21 runs: from 19 s (30 atoms, 42 k-points) to 16 min (150 atoms, 24 k-points, cell with vacuum) on 16 vCPUs, summing to 73 min.", "r²SCAN single point, 8 runs: from 23 s (15 atoms, 50 k-points) to 67 s (30 atoms, 10 k-points, cell with vacuum) on 4 vCPUs (AMD EPYC), summing to 4.5 min.", "r²SCAN single point (180 atoms, 20 k-points, cell with vacuum): 11 min on 32 vCPUs (AMD EPYC).", "r²SCAN relaxation in a fixed cell, 3 runs (cell with vacuum): from 27 s (30 atoms, 8 k-points, 6 steps) to 3.1 min (120 atoms, 4 k-points, 8 steps) on 16 vCPUs (AMD EPYC), summing to 4.2 min.", "r²SCAN single point with band energies (45 atoms, 10 k-points, bands at 24 k-points, cell with vacuum): 75 s on 16 vCPUs (AMD EPYC).", "r²SCAN single point with band energies, 2 runs (15 atoms, bands at 1 k-point): 13 s (30 k-points) and 16 s (48 k-points) on 4 vCPUs (AMD EPYC).", "HSE06 single point with band energies (15 atoms, 48 k-points, bands at 1 k-point): 82 s on 16 vCPUs (Intel Xeon).", "HSE06 single point (30 atoms, 3 k-points, cell with vacuum): 3.1 min on 16 vCPUs (AMD EPYC).", "Together these used 35 vCPU-hours.", "These runs were for 8 cuts of its faces together."]}}